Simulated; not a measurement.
{"formula": "YBiCu2O2S2", "space_group": "P4mm", "property": "lattice thermal conductivity", "of": {"temperature_K": 600}, "method": {"name": "the phonons' Boltzmann equation with three-phonon, four-phonon and isotope scattering, and wave-like tunnelling between branches, on forces from r²SCAN", "program": "The DFT code, phono3py 4.13 and FourPhonon 1.3, with our own scripts for the force constants", "known_error": "In our tests near 300 K, some in PBEsol, crystals that were too anharmonic for this method or had imaginary modes came out at 0.3 to 4 times the measured value."}, "notes": ["The crystal is taken as perfectly ordered, and any mixing of its elements on one kind of site, as in a solid solution, would usually lower the conductivity, and greatly if their masses differ widely.", "Wavevectors q are in the reciprocal axes of the conventional cell.", "The vibrations are calculated without spin–orbit coupling, which can shift them with such heavy atoms.", "The remaining notes are on the crystal's structure and ground state.", "r²SCAN binds monovalent Cu in oxides too weakly against divalent Cu and the metal, by about 0.1 eV for each Cu atom in our test against measurement. So it makes Cu₂O unstable against CuO and Cu, though the real one is stable.", "r²SCAN puts Cu's and Ag's filled d levels too high, so such a compound's gap is typically 0.6 to 1.1 eV too narrow, and can close.", "With spin–orbit coupling a gap in r²SCAN is usually too narrow, so it needn't be nearer the real one than the gap without."], "caution": "Some of these results are doubtful; see the notes after them.", "values": {"conductivity_W_per_m_K": null}, "structure": {"cell": {"a": 3.826, "c": 8.506}, "sites": [["Y", "1a", 0, 0, 0], ["Bi", "1b", 0.5, 0.5, 0.285], ["Cu", "2c", 0.5, 0, 0.6555], ["O", "2c", 0.5, 0, 0.1411], ["S", "1a", 0, 0, 0.4923], ["S", "1b", 0.5, 0.5, 0.8301]], "relaxed_in": "r²SCAN", "starting_structure": "a calculated one from the Open Quantum Materials Database"}, "ground_state": {"method": "r²SCAN", "program": "dft", "energy_above_hull_meV_per_atom": 25, "magnetic_order": "none"}, "notes_on_the_results": {"notes": ["The conductivity isn't settled, since at 600 K the calculated widths of its phonons are on average 32.3% of their frequencies, counting none as over 100%, and we trust this perturbation theory only up to 8%. Without four-phonon scattering, whose calculated rates are unsure once they are so high, the mean width would be 15.2%. The fitted force constants give no imaginary phonon.", "The solution itself came to 0.97 W/(m K), as a mean over directions. That and the figures below may be far off, and count as no values. In our tests, crystals that were too anharmonic mostly came out at 0.4 to 0.9 times their measured conductivities, but CuI at 4 times. The force constants were fitted to the forces in 140 randomly displaced supercells, with Born charges found by perturbation theory with r²SCAN.", "By direction, the solution came to 1.26 W/(m K) in the plane of a and b, and 0.41 along c.", "The heat capacity is 2.58 MJ/(m³ K). In displacements as large as classical thermal motion's, the cubic forces are 29% of the harmonic ones. The strongest bonds set that figure, which says little of a loosely held atom. Over all the modes, most of which carry little heat, the phonons' widths are on average 32.3% of their frequencies, and would be 15.2% without four-phonon scattering. Four-phonon collisions make 25% of the scattering of those that carry the heat.", "Half of the heat is carried by phonons below 343 cm⁻¹, and nine tenths below 474, in a spectrum that reaches 576. Half is carried by free paths of over 0.97 nm, in modes that hold 5.8% of the heat capacity. Half is carried by phonons that are faster than 2.8 km/s, and half by those that live longer than 0.26 ps. These medians follow whichever modes still carry the heat, so more scattering can raise them. Those figures are of the mean over directions. In the worst one, half of the heat is carried by modes that hold 0.12% of the heat capacity, and the carriers' velocities have a median component that way of 1.8 km/s, and their lifetimes a median of 2.8 ps. In the best, those are 4.2%, 2.3 km/s and 0.26 ps.", "By frequency, in steps of 100 cm⁻¹ from zero, the shares of the heat are 33, 9, 3, 27, 22 and 6%. By branch, counted from the lowest at each wavevector, the first 6 carry 9, 10, 8, 2, 2 and 1%, and the other 18 together 68%.", "These are the 8 modes with the largest shares of the heat on this mesh of 1,183 wavevectors, each with its number of equivalent wavevectors, its frequency, speed and lifetime, and their joint share: branch 3 at q = (1/13, 0, 0), ×4, 34 cm⁻¹, 4.8 km/s, 3.2 ps, 2.6%; branch 3 at q = (0, 0, 1/7), ×2, 23 cm⁻¹, 4.1 km/s, 7.6 ps, 1.7%; branch 1 at q = (1/13, 0, 1/7), ×8, 20 cm⁻¹, 2.2 km/s, 5.8 ps, 1.6%; branch 3 at q = (1/13, 0, 1/7), ×8, 40 cm⁻¹, 4.2 km/s, 1.6 ps, 1.5%; branch 2 at q = (1/13, 0, 0), ×4, 17 cm⁻¹, 2.4 km/s, 6.0 ps, 1.2%; branch 1 at q = (1/13, 0, 0), ×4, 15 cm⁻¹, 2.3 km/s, 5.6 ps, 1.1%; branch 21 at q = (1/13, 0, 1/7), ×8, 391 cm⁻¹, 10 km/s, 0.23 ps, 0.9%; branch 2 at q = (1/13, 0, 1/7), ×8, 21 cm⁻¹, 2.3 km/s, 2.8 ps, 0.8%. The modes nearest Γ also stand for the longer waves that the mesh misses, so their shares, and those of the lowest frequencies, depend on the mesh. The four-phonon rates are sampled at random, so the lifetime and share of a mode that is scattered mostly that way can be far off.", "It would be 46% higher without four-phonon scattering, the same with one isotope of each element, and 2% lower by relaxation times, which treat every collision as resisting the flow. Tunnelling between modes gives 35% of it, or 0.34 W/(m K), which is left out of the shares of the heat above. Our own correction for the longest sound waves, which phono3py's mesh samples poorly, gives 3% of the conductivity. In grains of 100 nm, whose walls scatter every phonon, it is 0.95 W/(m K), or 98% as much. That includes 0.34 W/(m K) of tunnelling, which was calculated again with the walls' scattering added to the modes' widths. Of the heat in those grains, tunnelling aside, half is carried below 343 cm⁻¹ and nine tenths below 475, and the lowest three branches carry 26%. With tunnelling, the conductivity within such a grain is 1.24 W/(m K) along a, 1.24 along b and 0.39 along c. Tunnelling isn't calculated again for the mean values without four-phonon scattering and with one isotope of each element, but is held at 0.34 W/(m K).", "By the fitted force constants, the lowest optical mode at Γ is 50 cm⁻¹, moving the atoms mostly perpendicular to c, with 58% of its kinetic energy on Cu and 31% on Bi; and the lowest mode of the waves that double the cell, at Z, is 29 cm⁻¹, moving the atoms mostly perpendicular to c, with 71% of its kinetic energy on Bi and 20% on Y. Under 40 cm⁻¹ the fit can be off by tens of cm⁻¹, and can hide a weak instability. A mode can be low because its atoms are heavy, so these shares needn't show which atom is held most loosely.", "At 600 K its phonons are strongly damped. Heat then also shifts their frequencies, which is left out, and can change the value by a third or more.", "A separate calculation of its harmonic spectrum, by frozen waves, found no imaginary mode at its own wavevectors."]}, "run_times": {"this_property": ["Drawing of randomly displaced supercells: 1 s on 4 vCPUs (AMD EPYC).", "r²SCAN single point, 130 runs: from 11 s (24 atoms, 12 k-points) to 34 s (40 atoms, 10 k-points) on 4 vCPUs (AMD EPYC), summing to 44 min.", "r²SCAN single point, 14 runs: from 8 s (40 atoms, 12 k-points) to 20 s (40 atoms, 3×3×3 k-mesh) on 16 vCPUs (AMD EPYC), summing to 3.0 min.", "r²SCAN DFPT permittivity and Born charges with their ground state (8 atoms, 192 k-points, further k-points of its own for the field's response): 28 s on 16 vCPUs (AMD EPYC).", "phono3py and FourPhonon, phonon Boltzmann transport with three-phonon scattering and randomly sampled four-phonon processes, after a fit of force constants to given forces (8 atoms, 1,183 three-phonon q-points): 3.5 min on 16 vCPUs (AMD EPYC).", "Together these used 4.8 vCPU-hours."]}}